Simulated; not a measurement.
{"formula": "Ca3NbO6", "space_group": "P2_1/c", "property": "band gap", "method": {"name": "HSE06, without phonons or spin–orbit coupling", "program": "dft", "known_error": "We have no test on such magnets, and in our tests on 44 magnetic insulators of 3d metals HSE06 missed the measured gap by 0.7 eV on average."}, "notes": ["The remaining notes are on the crystal's structure and ground state.", "Without a U, r²SCAN can turn an insulating oxide or halide with moments into a metal.", "r²SCAN can give a metal moments that are too large, or that the real one lacks, and can choose the wrong order."], "caution": "The crystal's structure or ground state is in some doubt; see the notes after the results.", "values": {"band_gap_eV": 0.16, "gap_type": "direct", "valence_top_at": "Γ", "conduction_bottom_at": "Γ", "least_direct_gap_eV": 0.16, "sizes_of_the_largest_moments_within_atomic_spheres_μB": {"O": 0.27}}, "structure": {"cell": {"a": 5.61, "b": 5.891, "c": 9.712, "beta": 124.28}, "sites": [["Ca", "2a", 0, 0, 0], ["Ca", "4e", 0.2161, 0.0605, 0.7385], ["Nb", "2d", 0.5, 0, 0.5], ["O", "4e", 0.1607, 0.1816, 0.4445], ["O", "4e", 0.2451, 0.7241, 0.4197], ["O", "4e", 0.4016, 0.0616, 0.2724]], "relaxed_in": "r²SCAN", "starting_structure": "a calculated one from the Materials Project"}, "ground_state": {"method": "r²SCAN", "program": "dft", "energy_above_hull_meV_per_atom": 104, "band_gap_eV": 0.0, "magnetic_order": "ferromagnetic", "kind_of_order_is_decided_in_this_method": false}, "notes_on_the_results": {"notes": ["Both edges belong to the minority spin.", "The remaining notes are on the crystal's structure and ground state.", "The magnetic order is undecided, since the lowest states are too close to rank with confidence."]}, "run_times": {"this_property": ["HSE06 single point with band energies, 3 runs (20 atoms, 60 k-points, spin-polarised): from 85 s (bands at 5 k-points) to 1.7 min (bands at 14 k-points) on 16 vCPUs (AMD EPYC), summing to 4.6 min.", "PBEsol+U single point (20 atoms, 12 k-points, spin-polarised): 15 s on 4 vCPUs (AMD EPYC).", "HSE06 single point (20 atoms, 60 k-points, spin-polarised): 6.4 min on 16 vCPUs (AMD EPYC).", "Together these used 3.0 vCPU-hours."]}}